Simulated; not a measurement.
{"formula": "NiFe2O4", "space_group": "Imma", "property": "relaxed structure and ground state", "method": {"name": "r²SCAN+D3", "program": "dft", "in_general": "The crystal is relaxed with density functional theory in a plane-wave PAW code, using r²SCAN+D3, with spin. That is r²SCAN, a meta-GGA functional, with the D3(BJ) correction for dispersion forces. DFT starts from a learned potential's guess (PET-MAD or PET-OMat) where that lies near the starting structure, and from the starting structure too where the guess goes far. A few collinear magnetic orders are tried wherever a moment survives, and the relaxation keeps the starting symmetry unless such an order lowers it. All this is at 0 K, for perfectly ordered crystals, without zero-point energy, spin–orbit coupling or a Hubbard U. D3 adds an attraction between pairs of atoms, whose strength goes by their elements and their numbers of neighbours. It is used with Becke–Johnson damping and without its three-body term. D4 has one, but its pair terms differ too, since they depend on charges and have other fitted numbers. In the binding between layers, chains or molecules, that difference outweighed the triples in about half of 38 crystals that we compared. For some elements the pairs' strength can change abruptly with the number of neighbours, which put steps of up to 75 meV per atom in the energies of their measured crystals as we scaled the cells. Such steps turned up with Cr, Mn, Fe, Co, Ni, Ge, Mo, Tc, Ru, Pd, In, Sn, W, Re, Tl and Pb, though seldom with some of them.", "caveats": ["The real crystal is a cubic inverse spinel, with Ni and Fe mixed on the octahedral sites. This is an ordered model of it, in Imma, whose a and b axes lie at 45° to the cube's."]}, "notes": ["The dispersion term of r²SCAN+D3 can change abruptly with an atom's number of neighbours. As we scaled measured crystals' cells, this put steps of up to 43 meV per atom in the energies of some with Fe, and of up to 15 meV per atom in the energies of some with Ni. We didn't check this crystal or its elements' references for such a step. One could make its cell and energy wrong."], "caution": "Some of these results are doubtful; see the notes after them.", "structure": {"cell": {"a": 5.872, "b": 5.871, "c": 8.243}, "sites": [["Ni", "4a", 0, 0, 0], ["Fe", "4c", 0.25, 0.25, 0.25], ["Fe", "4e", 0, 0.25, 0.6224], ["O", "8h", 0, 0.0135, 0.248], ["O", "8i", 0.2402, 0.25, 0.0082]], "relaxed_in": "r²SCAN+D3", "starting_structure": "a calculated one from the Materials Project", "before_relaxation": {"space_group": "Imma", "cell": {"a": 5.878, "b": 5.881, "c": 8.26}, "sites": [["Ni", "4a", 0, 0, 0], ["Fe", "4c", 0.25, 0.25, 0.25], ["Fe", "4e", 0, 0.25, 0.6225], ["O", "8h", 0, 0.0135, 0.2477], ["O", "8i", 0.2404, 0.25, 0.0084]]}}, "values": {"volume_Å3_per_atom": 10.15, "density_g_per_cm3": 5.48, "formation_energy_eV_per_atom": -1.601, "band_gap_eV": 0.67, "least_direct_gap_eV": 0.92, "magnetic_order": "ferrimagnetic", "net_spin_moment_μB_per_formula_unit": 2.0, "largest_atomic_spin_moment_μB": 3.81}, "notes_on_the_results": {"notes": ["Relaxed NiFe₂O₄: space group Imma, 14 atoms in the primitive cell, 10.15 Å³ per atom, 5.48 g/cm³", "Neighbours: Ni has 6 O (4 at 2.04 and 2 at 2.05 Å) [NiO₆ octahedron, angles 86 to 94°]. Fe1 has 6 O (2 at 1.99 and 4 at 2.02 Å) [FeO₆ octahedron, angles 87 to 93°]. Fe2 has 4 O (2 at 1.87 and 2 at 1.88 Å) [FeO₄ tetrahedron]. O1 has 3 Fe (1 at 1.88 and 2 at 2.02 Å) and 1 Ni at 2.05 Å. O2 has 2 Fe at 1.87 and 1.99 Å and 2 Ni at 2.04 Å. The shortest Ni–Fe distance is 2.93 Å, Ni–Ni 2.94 Å and Fe–Fe 2.94 Å.", "Formation energy: −1.601 eV per atom, from ferromagnetic fcc Ni (space group Fm-3m), ferromagnetic bcc Fe (space group Im-3m) and O₂ molecules.", "D3's coefficients for Fe aren't steady in this crystal. As its lengths go from 85% to 102%, their change moves D3's energy by 25 meV per atom, by the program s-dftd3. In our tests of HSE06+D3, crystals in which it moved by over 8 meV per atom typically came out 2% larger in volume than in r²SCAN+rVV10, and others 3% smaller. So this cell and its energy may be false.", "Magnetism: ferrimagnetic, with a net moment of 2.00 μB per formula unit (μ₀M = 0.328 T). Spins are parallel out to 2.94 Å, and opposed in all of the Fe1–Fe2 pairs at 3.40 Å and in all of the Fe2–Ni pairs at 3.44 Å. The moments within atomic spheres, whose radii are about 0.4 of each atom's shortest bond and so grow with it, are Ni 1.55, Fe1 3.81, Fe2 −3.53, O1 0.11, O2 0.04 μB.", "This is the lowest state found from 19 collinear starts. On the structure relaxed from parallel spins, rougher runs with fewer k-points give the states these energies in meV per Ni or Fe atom, by the share of pairs that are opposed: this order (none of Fe1–Ni at 2.95 Å, all of Fe1–Fe2 at 3.44 Å and all of Fe2–Ni at 3.47 Å), −290; half of Fe1–Ni at 2.95 Å, all of Fe1–Fe2 at 3.44 Å and half of Fe2–Ni at 3.47 Å, −238; half of Fe1–Ni at 2.95 Å, half of Fe1–Fe2 at 3.44 Å and all of Fe2–Ni at 3.47 Å, −195; all of Fe1–Ni at 2.95 Å, all of Fe1–Fe2 at 3.44 Å and none of Fe2–Ni at 3.47 Å, −188; Fe opposed to Ni (all of Fe1–Ni at 2.95 Å, none of Fe1–Fe2 at 3.44 Å and all of Fe2–Ni at 3.47 Å), −96; parallel, 0. With each relaxed and with the full k-points, this state lies 306 meV per Ni or Fe atom below parallel spins. The list leaves out further states, from −182 up.", "Band gap (r²SCAN+D3): 0.67 eV, from the top of the valence bands at Γ in the majority spin to the bottom of the conduction bands at Γ in the other. The least direct gap within one spin is 0.92 eV, at the zone-boundary point k = (0, 0, 1). Here k is in the reciprocal axes of the conventional cell."], "on_the_method": {"caveats": ["D3's coefficients for Fe aren't steady in this crystal. As its lengths go from 85% to 102%, their change moves D3's energy by 25 meV per atom, by the program s-dftd3. In our tests of HSE06+D3, crystals in which it moved by over 8 meV per atom typically came out 2% larger in volume than in r²SCAN+rVV10, and others 3% smaller. So this cell and its energy may be false.", "D3's coefficients change steeply with this crystal's size, which may have given it a false cell, energy, modulus or magnetic order."]}}, "run_times": {"this_calculation": ["r²SCAN+D3 single point, 20 runs: from 5 s (14 atoms, 72 k-points, light settings) to 97 s (14 atoms, 72 k-points, spin-polarised, light settings) on 4 vCPUs (Intel Xeon), summing to 12 min.", "r²SCAN+D3 single point, 3 runs (14 atoms, spin-polarised): from 17 s (300 k-points) to 35 s (384 k-points) on 16 vCPUs (Intel Xeon), summing to 70 s.", "r²SCAN+D3 relaxation, 2 runs (14 atoms, 5×5×5 k-mesh, spin-polarised, 6 steps): 45 to 48 s each on 16 vCPUs (Intel Xeon).", "r²SCAN+D3 single point with band energies, 2 runs (14 atoms, 300 k-points, spin-polarised): 31 s (bands at 153 k-points) and 57 s (bands at 16 k-points) on 16 vCPUs (Intel Xeon).", "s-dftd3, D3 dispersion energies at several volumes (14 atoms): 1 s on 4 vCPUs (AMD EPYC).", "Together these used 1.9 vCPU-hours."]}}